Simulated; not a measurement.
{"formula": "Rb2TeBr4F2", "space_group": "C2/m", "property": "electric field gradients and quadrupole couplings", "method": {"name": "r²SCAN+rVV10", "program": "dft", "known_error": "In our tests on 74 crystals, 83 quadrupole couplings of various elements lay typically 10% from the measured ones, and within 25% four times in five, though small ones can be far off."}, "notes": ["The gradients are for atoms at rest. Vzz is the tensor's principal value of largest size. A coupling is the size of eQVzz/h, for the isotope's tabulated quadrupole moment Q (Stone, IAEA, INDC(NDS)-0833, 2021).", "Spin–orbit coupling is left out, which can move the gradients at and beside Te. In our tests it moved some heavy elements' by next to nothing, and Bi's in Bi₂Se₃ by over half.", "The remaining notes are on the crystal's structure and ground state.", "The gap of a halide in r²SCAN+rVV10 is typically 25 to 35% too narrow, by our tests.", "With spin–orbit coupling a gap in r²SCAN+rVV10 is usually too narrow, so it needn't be nearer the real one than the gap without."], "caution": "Some of these results are doubtful; see the notes after them.", "values": {"sites": {"Rb": {"Vzz_1e21_V_per_m2": -2.64, "asymmetry": 0.97, "isotope": "87Rb", "quadrupole_coupling_size_MHz": 8.53, "highest_NQR_line_MHz": 4.89}, "Te": {"Vzz_1e21_V_per_m2": 20.3, "asymmetry": 0.04}, "Br": {"Vzz_1e21_V_per_m2": 35.2, "asymmetry": 0.14, "Vzz_axis": "towards a neighbouring Te", "isotope": "79Br", "quadrupole_coupling_size_MHz": 263, "highest_NQR_line_MHz": 132}, "F": {"Vzz_1e21_V_per_m2": 10.8, "asymmetry": 0.1}}}, "structure": {"cell": {"a": 11.783, "b": 7.631, "c": 5.945, "beta": 103.31}, "sites": [["Rb", "4i", 0.3266, 0, 0.6729], ["Te", "2a", 0, 0, 0], ["Br", "8j", 0.1009, 0.2586, 0.7969], ["F", "4i", 0.143, 0, 0.2732]], "relaxed_in": "r²SCAN+rVV10", "starting_structure": "a calculated one from the Alexandria database"}, "ground_state": {"method": "r²SCAN+rVV10", "program": "dft", "energy_above_hull_meV_per_atom": 72, "magnetic_order": "none"}, "notes_on_the_results": {"notes": ["Among the atoms of Br, Vzz lies along 2 different directions.", "By Löwdin's projections, Br's p orbital along the axis of Vzz holds 1.59 electrons, and the two across it 1.94 each on average. These counts move charge from anions to cations, so they compare only between sites with like neighbours, and to about 0.03 electron. In our tests such counts followed large changes of a gradient, but not always those of about 10%.", "Where the asymmetry is near 1, Vzz's sign and axis say little."]}, "run_times": {"this_property": ["r²SCAN+rVV10 single point with electric field gradients (9 atoms, 180 k-points): 9 s on 16 vCPUs (Intel Xeon).", "r²SCAN+rVV10 single point (9 atoms, 180 k-points): 12 s on 16 vCPUs (Intel Xeon).", "Together these used 5.6 vCPU-minutes."]}}